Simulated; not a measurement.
{"formula": "TlInTe2", "space_group": "I4/mcm", "property": "sound speeds, the Debye temperature, and rough estimates of the thermal conductivity", "method": {"name": "Christoffel's equation for sound, starting from the crystal as relaxed in rVV10", "program": "VASP 6.6.1", "run_in": "rVV10", "by_quantity": ["Debye temperature, longitudinal speed of sound, transverse speed of sound: rVV10, from the elastic constants"], "in_general": "The elastic constants, from strained cells in the ground state's own method, give the speeds and the Debye temperature. Cahill's model gives the conductivity of a glass, and Slack's formula a rough one for the crystal, with no scattering calculated and the anharmonicity guessed from Poisson's ratio. In our test on 51 measured crystals, with r²SCAN's elastic constants, Slack's was typically off by a factor of 2.6, either way. The ground state's own program gives the stresses. Our own scripts fit the elastic constants to them, and apply the published formulas."}, "structure": {"cell": {"a": 8.664, "c": 7.343}, "sites": [["Tl", "4a", 0, 0, 0.25], ["In", "4b", 0, 0.5, 0.25], ["Te", "8h", 0.1821, 0.6821, 0]], "relaxed_in": "rVV10", "starting_structure": "a measured one from the Crystallography Open Database"}, "values": {"longitudinal_sound_speed_of_a_polycrystal_in_km/s": 2.48, "shear_sound_speed_of_a_polycrystal_in_km/s": 1.37, "Debye_mean_of_the_sound_speeds_in_km/s": 1.52, "highest_sound_speed_in_any_direction_in_km/s": 2.83, "lowest_sound_speed_in_any_direction_in_km/s": 1.15, "acoustic_impedance_of_a_polycrystal_in_MRayl": 17.2, "Debye_temperature_from_the_elastic_constants_in_K": 139, "least_lattice_thermal_conductivity_at_300_K_by_Cahill's_model_in_W/(m_K)": 0.27, "lattice_thermal_conductivity_at_300_K_by_Slack's_formula_in_W/(m_K)": 1.2}, "notes_on_the_results": {"notes": ["Sound, from the elastic constants by VASP's rVV10: in a polycrystal 2.48 km/s lengthwise and 1.37 in shear, from a bulk modulus of 25.3 GPa, a shear modulus of 13.0 GPa and a density of 6.92 g/cm³. Its acoustic impedance is 17.2 MRayl.", "The three waves' speeds in km/s are 2.30, 1.41 and 1.37 along a; 2.83, 1.41 and 1.41 along c. Over all directions they range from 1.15 to 2.83.", "Debye temperature: 139 K, from a mean speed of 1.52 km/s, which is over the single crystal's directions and weights the slowest waves most.", "Cahill's model gives 0.27 W/(m K) at 300 K for the conductivity that its lattice would have as a glass, which is roughly the least that it could have.", "Slack's formula gives 1.2 W/(m K) at 300 K, for 8 atoms in the primitive cell and a Grüneisen parameter of 1.66, which is only guessed from Poisson's ratio, 0.28. No scattering of phonons was calculated."]}, "run_times": {"this_calculation": ["The learned potential PET-OMat, finite-difference Hessian to precondition DFT's relaxation, 4 runs (8 atoms): 11 s each on 4 vCPUs (AMD EPYC), summing to 44 s.", "VASP, rVV10 relaxation in a fixed cell for the elastic constants, 4 runs (8 atoms, 10×10×10 k-mesh): from 11 min (3 steps) to 28 min (4 steps) on 16 vCPUs, summing to 80 min.", "Together these used 21 vCPU-hours."]}}